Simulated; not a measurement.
{"formula": "HgMnSe2", "space_group": "R-3m", "property": "optical response and colour of a metal", "method": {"name": "r²SCAN+rVV10", "program": "dft", "known_error": "In our tests on 21 metals, its reflectance near 633 nm missed the measured one by 4 percentage points in the median, but by 19 to 28 in copper, TiN and AuAl₂, and in an earlier test by 38 in VN."}, "notes": ["The spectrum is that of independent particles, without local fields or spin–orbit coupling. The free electrons' damping isn't calculated, but taken as 0.1 eV. The transitions between bands are smeared by 0.1 eV, and their lifetimes, which would smooth peaks and dips, are left out.", "A reflectance is a flat surface's at normal incidence, and the colour is that of its mirror reflection in daylight. They and ε are means over polarisations. The film is free-standing and has that mean ε, and the sunlight is AM1.5G. The sphere is far smaller than the wavelength, and a value for a range is a mean over photon energy.", "These are the figures of the magnetic order that is given, and can change much with that order. The plasma energy and colour can be far off if the moments are false.", "The remaining notes are on the crystal's structure and ground state.", "Without a U, r²SCAN+rVV10 can turn an insulating sulfide or selenide with moments into a metal, as r²SCAN did GaV₄S₈ in our tests, though most such metals had no gap in HSE06 either.", "r²SCAN+rVV10 can give a metal moments that are too large, or that the real one lacks, and can choose the wrong order."], "caution": "Some of these results are doubtful; see the notes after them.", "structure": {"cell": {"a": 3.523, "c": 25.727}, "sites": [["Hg", "3a", 0, 0, 0], ["Mn", "3b", 0, 0, 0.5], ["Se", "6c", 0, 0, 0.2216]], "relaxed_in": "r²SCAN+rVV10", "starting_structure": "a calculated one from the Alexandria database"}, "values": {"unscreened_plasma_energy_of_free_electrons_eV": null, "polarisation_of_plasmon_and_onset": "none, as they are those of the mean ε", "lowest_plasmon_eV": null, "interband_onset_eV": null, "reflectance_percent": {"450 nm": 43, "550 nm": 44, "633 nm": 44, "650 nm": 44}, "permittivity_at_633_nm": {"ε1": 4.7, "ε2": 14}, "interband_ε2": {"0.5 eV": 9.4, "0.75 eV": 21, "1 eV": 24, "1.25 eV": 24, "1.5 eV": 18, "2 eV": 14, "3 eV": 11, "5 eV": 5.9}, "colour_CIELAB": {"L*": 72, "a*": 1, "b*": 1, "C*": 1}, "sunlight_absorbed_by_an_opaque_piece_percent": 53, "daylight_through_a_10_nm_film_percent": 32, "width_of_hyperbolic_range_eV": 0.0, "absorption_of_a_small_sphere_in_water_um2_per_um3": {"400 to 700 nm": 16, "700 to 1350 nm": 5.6}, "mean_interband_ε2_from_800_to_2500_nm": 21}, "ground_state": {"method": "r²SCAN+rVV10", "program": "dft", "energy_above_hull_meV_per_atom": 98, "magnetic_order": "ferromagnetic", "kind_of_order_is_decided_in_this_method": false}, "notes_on_the_results": {"notes": ["In this method it is a semimetal, whose few free carriers depend on how the Fermi level is smeared. Their plasma energy comes out about 1.4 eV (1.3 across c and 1.6 along c), which is too rough to count as a value, and the plasmon gets none either.", "Up to 8 eV, the mean ε₂ of the transitions between bands has a local peak of 24 at 1.1 eV. It is already over 1 at 0.3 eV, the lowest energy that is looked at, so no onset is given.", "At 633 nm, depending on the polarisation, it reflects 46% across c and 38% along c, a contrast of 8 points.", "The absorption of a small sphere of it in water has no strong, clear peak between 0.5 and 5 eV, but rises to 71 μm² per μm³ by 5 eV. The sphere's plasmon needs ε₁ near −3.5 and a small ε₂.", "From 2.83 eV to 5.79 eV, ε₁ is negative for one polarisation and positive for another, and that is the widest of several such stretches. But to count as hyperbolic it has to be larger in size than ε₂ in both, and no such range is 0.05 eV wide. Within that stretch it comes nearest at 4.48 eV, where ε is −1.5 + 6.4i across c and 4.3 + 6.9i along c.", "The remaining notes are on the crystal's structure and ground state.", "The crystal's strongest bonds, judged by their lengths, formed layers before its relaxation, and now form a three-dimensional network.", "Another structure of this formula, one built by analogy with a form of ZnMnSe₂, in space group R3m, lies 59 meV per atom below the crystal.", "The magnetic order is undecided, since the lowest states are too close to rank with confidence."]}, "run_times": {"this_property": ["r²SCAN+rVV10 single point with independent-particle optics (4 atoms, 3,136 k-points, 68 bands, k·p interpolation between the k-points, spin-polarised): 93 s on 16 vCPUs (AMD EPYC)."]}}